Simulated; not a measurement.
{"step": "CCO* → CO* + C*", "covered_by": "O*, 21 in the cell, or 18.9 a nm²", "face": "Mo(321)", "about": "Part of a network of reactions for the thermal atomic layer deposition of Mo on itself. The slab was cut from the crystal at rev-vdW-DF2's lattice (a = 3.149 Å), and is 8.2 Å thick, with its lowest 45% of atoms held. It has narrow (110) terraces, between close-packed steps. In rev-vdW-DF2's tests of this slab with Cl, CO and an adatom, a finer k-mesh than the energies' moved an energy of adsorption by up to 0.02 eV (0.9%), a wider cell (where the site was the same) by 0.010 eV (0.5%), and more held layers by 0.007 eV (0.4%), where the percentages are of those energies' mean size.", "method": "Plane-wave PAW DFT in our DFT code. rev-vdW-DF2 made the structures and vibrations, from starts that learned potentials proposed, and r²SCAN+rVV10, optB88-vdW and RPBE are single points on those structures. optB88-vdW is close kin to rev-vdW-DF2, so their agreement shows little. RPBE has no dispersion, so it binds large fragments too weakly, to the slab and to each other. A star marks what is adsorbed. Energies are electronic, with no zero-point energy unless they say so. PET-MAD ran with D3 dispersion. The slab is Mo66, with its lowest 30 atoms held, in a cell of 1.11 nm² by 25 Å, with a dipole correction. Its k-mesh is 2×2 shifted for structures and 3×3 for energies, which are extrapolated from a Gaussian smearing of 0.2 eV. Each energy had a search for lower electronic states. rev-vdW-DF2's also tested for a magnet, and the other methods have spin only where it found one. In a bond or a structure the slab's atoms are marked (s) and the layer's (l), and z is from the slab's highest atom under the layer alone. Atoms count as bonded within 1.22 times the sum of their covalent radii plus 0.1 Å, and hollows of different stacking aren't told apart. Wavenumbers are with the slab held still, so by the reduced mass the stretch of a bond to one of its atoms is too low, by up to about half where that atom is much the lighter. The layer is held still too, so the stretch of a heavy atom's bond to one of its light atoms can be several times too low. The layer's copies are spectators, and whatever the equation names is added to them. Every structure has that same count, which stay whole on the slab but are arranged anew, and its energy is taken against the layer alone, as its own search arranged it, which needn't be the lowest way. What is added can squeeze the spectators into the rest of a small cell, which can cost more than on a wide face at this coverage. Only a metal atom that is added, bare or in a complex, may bond to spectators, and not if one of its ligands is their like. Any other bond to one counts as another species, and so as another step. Whether such a layer would form, or last at a process's temperature, isn't tested here. Each reactant and product is at its lowest found, in a cell of its own with the whole layer.", "the_layer_alone_in_rev-vdW-DF2": {"copies_by_their_bonds": {"O to 3 Mo": 8, "O to 2 Mo": 6, "O to 4 Mo": 4, "O to 6 Mo": 2, "O to 5 Mo": 1}, "copies_under_a_slab_atom": 5, "it_rebuilds_the_face": "It moves atoms of the slab by up to about 1.4 Å."}, "search": "The learned potential PET-MAD began 18 scans and 40 guesses with the bonds half made, tried tops in 112 further arrangements of the spectators, and refined the lowest. DFT tried 3 of its lowest paths, and a lower one may exist. Moves between sites, of the spectators too, are taken to be faster than the step.", "known_errors": ["Against 15 barriers of small molecules on Ru, Rh, Ir and NiAl, derived from measurements (three are those of functionals that match molecular beams, one of them RPBE), the mean absolute error was 0.41 eV (46% of the mean size) in rev-vdW-DF2, 0.50 (55%) in r²SCAN+rVV10, 0.35 (39%) in optB88-vdW and 0.16 (18%) in RPBE. On average rev-vdW-DF2 put the 7 from the gas 0.56 eV (77%) too low, the 5 splittings on the surface 0.29 eV (31%) too low and the 3 recombinations 0.28 eV (22%) too high. In rev-vdW-DF2, 29 differences between them of over 0.2 eV (0.87 on average) were 58% off, and 86% had the right sign. So rev-vdW-DF2 missed our pass mark (0.2 eV and 25%, with differences under 50% off and 85% right in sign). RPBE met it. Trends between faces are barely tested. No measured case had a halogen, a precursor or a large ligand, or was on Mo or a silicide.", "No measured case had B, Si, P, a bare cluster or a C–C scission, and the error in an energy of formation grows with each atom.", "That check is of clean faces. Among spectators only two values were checked, water's binding among O on Ru and CO's barrier to burning among O on Rh (with 0.44 of a layer, against the measured 0.5), and the mean absolute error was 0.18 eV (20% of the mean size) in rev-vdW-DF2, 0.33 (37%) in r²SCAN+rVV10, 0.18 (21%) in optB88-vdW and 0.27 (30%) in RPBE. These are too few for a pass.", "A lower arrangement may exist. A fragment that is no step's reactant has seldom had such a start.", "Of 161 random states and tops on covered faces, a search twice as long from another seed found one lower by over 0.1 eV for 29 (18%), by 1.12 eV at most, and only a higher one for 25. It found one for 1 of the 2 that had none.", "In 14 random cases with no spin in the narrower cells, VASP's r²SCAN+rVV10 gave the saddles' heights over their two ends within 0.008 eV of this program's on average (1.0% of their mean size), and 0.04 eV at worst."], "outcome": "The top is a saddle that was converged on DFT's forces, with a negative curvature along its mode. DFT relaxations from its two sides gave the structures before and after it. Those could stop at 0.05 eV/Å, so either may be a shelf and no true minimum.", "top_above_the_reactants_eV": {"covered": {"rev-vdW-DF2": 1.7, "r²SCAN+rVV10": 1.84, "optB88-vdW": 1.69, "RPBE": 1.91, "range": "0.22 eV, 12% of their mean size (0.15 eV without RPBE)"}, "clean": {"rev-vdW-DF2": 0.85, "r²SCAN+rVV10": 0.98, "optB88-vdW": 0.85, "RPBE": 0.85}}, "top_above_the_products_eV": {"covered": {"rev-vdW-DF2": 3.87, "r²SCAN+rVV10": 3.69, "optB88-vdW": 4.0, "RPBE": 5.43, "range": "1.74 eV, 41% of their mean size (0.31 eV without RPBE)"}, "clean": {"rev-vdW-DF2": 0.81, "r²SCAN+rVV10": 0.92, "optB88-vdW": 0.81, "RPBE": 0.84}}, "reaction_energy_eV": {"covered": {"rev-vdW-DF2": -2.17, "r²SCAN+rVV10": -1.85, "optB88-vdW": -2.32, "RPBE": -3.53, "range": "1.68 eV, 68% of their mean size (0.47 eV without RPBE)", "signs": "agree"}, "clean": {"rev-vdW-DF2": 0.04, "r²SCAN+rVV10": 0.06, "optB88-vdW": 0.04, "RPBE": 0.0}}, "rise_of_the_top_from_the_clean_face_eV": {"rev-vdW-DF2": 4.22, "r²SCAN+rVV10": 4.28, "optB88-vdW": 4.07, "RPBE": 4.66, "range": "0.59 eV, 14% of their mean size (0.21 eV without RPBE)", "signs": "agree"}, "rates": {"about": "By transition-state theory, at kT/h over the highest in free energy of the top and the two sides, with no tunnelling, diffusion or count of equivalent paths. Where two fragments meet, a constant is per site, and is to be multiplied by both coverages. The adsorbate's atoms vibrate harmonically on a rigid slab, with imaginary modes and those under 50 cm⁻¹ raised to that, which understates the entropy of what is loosely bound. They leave out the layer's own vibrations and the entropy of its arrangements.", "°C": [200, 300, 400], "forward": {"rev-vdW-DF2_zero_point_change_to_the_top_eV": -0.09, "rev-vdW-DF2_prefactor_over_the_top_at_300_°C_per_s": "1.6e+13", "log10_rate_constant_per_s": {"rev-vdW-DF2": [-4.0, -1.0, 1.2], "r²SCAN+rVV10": [-5.5, -2.1, 0.2], "optB88-vdW": [-3.9, -0.8, 1.3], "RPBE": [-6.2, -2.7, -0.3], "range": [2.3, 1.9, 1.6], "range_without_RPBE": [1.6, 1.3, 1.1]}}, "backward": {"rev-vdW-DF2_zero_point_change_to_the_top_eV": -0.05, "rev-vdW-DF2_prefactor_over_the_top_at_300_°C_per_s": "1.1e+13", "log10_rate_constant_per_s": {"rev-vdW-DF2": [-27.7, -20.6, -15.5], "r²SCAN+rVV10": [-25.8, -19.0, -14.2], "optB88-vdW": [-29.2, -21.8, -16.5], "RPBE": [-44.4, -34.3, -27.2], "range": [18.6, 15.3, 13.0], "range_without_RPBE": [3.4, 2.8, 2.3]}}}, "in_rev-vdW-DF2": {"apart": {"CCO*": "C to 3 Mo", "C*": "C to 6 Mo", "CO*": "C to 1 Mo"}, "along_the_path": {"before": {"eV_against_the_top_on_the_structures_mesh": -1.73, "parting_C1–C2_Å": 1.34, "bonded": "C to 4 Mo"}, "top": {"eV_against_the_top_on_the_structures_mesh": 0.0, "parting_C1–C2_Å": 2.6, "bonded": "C to 4 Mo"}, "after": {"eV_against_the_top_on_the_structures_mesh": -0.17, "parting_C1–C2_Å": 3.45, "bonded": "C to 4 Mo"}}, "at_the_top": {"bonds_to_the_slab_Å": {"C1–Mo(s)": [2.09, 2.1, 2.25, 2.28]}, "own_bonds_Å": {"C2–O3": 1.14}, "bader_charge_e": -0.95, "bader_charges_e": {"C1": -0.96, "C2": 1.11, "O3": -1.1}, "work_function_eV": {"the_layer_alone": 6.31, "with_it": 6.21}, "wavenumbers_cm-1": "79i 45 93 215 299 420 459 552 2093", "to_the_nearest_spectators_Å": ["C1–O(l) 2.25", "C2–O(l) 2.59", "C2–O(l) 2.59"], "structure_Å": "C1 0.00 0.00 -1.00; C2 1.23 1.57 0.68; O3 1.07 1.48 1.80; Mo(s) -0.91 1.32 -2.34; Mo(s) 1.39 0.09 -2.57; Mo(s) -1.12 -1.27 0.48; Mo(s) 0.96 -2.07 -0.92; O(l) -0.90 -1.74 -2.11; O(l) 1.46 3.99 -0.19; O(l) 3.61 2.07 -0.20"}}, "notes_on_the_results": {"doubts": ["CCO*, with the layer, moves an atom of the slab by about 1.92 Å, so it doesn't simply lie on the face as that was cut.", "In rev-vdW-DF2 3 of 5 starts of CCO* didn't stay as they were. The lowest of those moved an atom of the surface by 2.1 Å, 0.13 eV above the given state.", "C*, with the layer, moves an atom of the slab by about 1.97 Å, so it doesn't simply lie on the face as that was cut.", "CO*, with the layer, moves an atom of the slab by about 1.96 Å, so it doesn't simply lie on the face as that was cut.", "In rev-vdW-DF2 1 of 3 starts of CO* didn't stay as they were. The lowest of those moved an atom of the surface by 2.0 Å, 0.19 eV above the given state.", "The top, with the layer, moves an atom of the slab by about 1.73 Å, so it doesn't simply lie on the face as that was cut.", "The top is taken against the reactant's rearranged layer too."]}, "run_times": ["a search for a fragment's layers with the learned potential PET-MAD (92 atoms): 1,956 s on 16 vCPUs (AMD EPYC).", "anneals by molecular dynamics, and relaxations with a learned potential, and not DFT (87 atoms): 154 s on one shared H100.", "relaxations with a learned potential, and not DFT (87 atoms): 3 s on one shared H100.", "rev-vdW-DF2 relaxation of a slab in our DFT code, 5 runs (87 atoms): 133 to 200 s each on 16 vCPUs (AMD EPYC, Intel Xeon).", "rev-vdW-DF2 single point on a slab in our DFT code, with a search for lower electronic states, 5 runs (87 to 90 atoms): 32 to 1,145 s each on 16 vCPUs (AMD EPYC, Intel Xeon).", "a search for a fragment's poses with the learned potential PET-MAD (69 atoms): 421 s on 16 vCPUs (Intel Xeon).", "a search for a step's saddles with the learned potential PET-MAD, 2 runs (69 to 90 atoms): 259 to 2,972 s each on 16 vCPUs (AMD EPYC, Intel Xeon).", "a search for a fragment's poses among spectators with the learned potential PET-MAD (90 atoms): 708 s on 16 vCPUs (Intel Xeon).", "rev-vdW-DF2 search for a saddle and its ends in our DFT code, with the learned potential PET-MAD choosing the steps (90 atoms): 7,994 s on 16 vCPUs (Intel Xeon).", "r²SCAN+rVV10 single point on a slab in our DFT code, with a search for lower electronic states, 3 runs (87 to 90 atoms): 253 to 550 s each on 16 vCPUs (AMD EPYC, Intel Xeon).", "optB88-vdW single point on a slab in our DFT code, with a search for lower electronic states, 3 runs (87 to 90 atoms): 63 to 90 s each on 16 vCPUs (AMD EPYC, Intel Xeon).", "RPBE single point on a slab in our DFT code, with a search for lower electronic states, 3 runs (87 to 90 atoms): 69 to 89 s each on 16 vCPUs (AMD EPYC, Intel Xeon).", "rev-vdW-DF2 force constants of an adsorbate by finite differences in our DFT code (90 atoms): 508 s on 16 vCPUs (Intel Xeon)."]}